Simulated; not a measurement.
{"property": "binding energies and charge levels of a defect pair", "host": "α-Al₂O₃", "formula": "Al2O3", "space_group": "R-3c", "defect": "F on a site of O next to Hf on a site of Al", "symbol": "F_O–Hf_Al", "method": "The defects' values and the gaps are calculated by DFT, and not measured. The main ones are the hybrid HSE06's, with PBE0's and r²SCAN's beside them where those were obtained. The program is the DFT code, a plane-wave PAW code, at 420 eV, with one mean-value k-point in each supercell. In every functional the cell is held at r²SCAN's lattice, and the host's sites and the distances between them are r²SCAN's. At each charge r²SCAN relaxed many starts in the small cell (sites, bonds made or broken, spins and random moves), and the best of those in the main cell. HSE06 then relaxed the best few at the charges that might be stable, with further starts where a carrier might settle on one atom. PBE0, whose gap is wider, relaxed HSE06's lowest states again. Charged cells have Kumagai and Oba's correction (Phys. Rev. B 89, 195205), by our own code, with the static permittivity. Band edges are the perfect crystal's in the same functional, a hybrid's from a coarse mesh plus r²SCAN's change to a fine one, and they aren't shifted to the measured gap. As a check of the size, r²SCAN's lowest structures were relaxed again in the large cell. There is no spin–orbit coupling, dispersion term or vibrational energy. Each run's spin is collinear and fixed. Open shells with no net spin were tried only on dangling bonds in a covalent crystal, or where some moments had turned over by themselves. Holes on separate anions were mostly tried only with parallel spins, so their net spin is undecided.", "known_error": "Against 60 measured levels of pairs, most of them in Si and none a deep one in an oxide, this method's HSE06 missed by 0.09 eV on average and by at most 0.42, so close levels or spins may be in the wrong order, and 14 of the 60 came out metastable or at or beyond a band's edge. Against 18 measured binding energies HSE06 missed by 0.21 eV on average and by at most 0.74, nearly always binding too strongly. Other functionals' values weren't checked against measurements. Levels in wide-gap oxides and nitrides are probably less sure, since they move with the share of exact exchange. The large cell moved about 95% of r²SCAN's levels and bindings by 0.09 eV or less, though it tends to move a layered host's further. Searching 61 defects again, with three times the random moves, found a lower state in HSE06 for 5 of them, by 0.2 to 0.5 eV, and at 7 of 183 stable charges.", "definitions": "The two parts are nearest neighbours of their kinds of site, and an interstitial lies beside its partner or on an atom beside it. A binding energy is the separate parts' energy less the pair's, so it's positive where they attract. At a fixed charge the parts share it in the cheapest way that their counted states allow, which may leave a hole (h⁺) or an electron (e⁻) to the crystal. At a given Fermi level each has its own stable charge, and electrons come and go at that level. A neutral defect is the lowest of its neutral state and its charged ones with their carriers given to the crystal, at the band's edge or self-trapped. Each charge has the lowest sites, shape and spin that were found for it, so a level may join states on unlike sites. Levels are thermodynamic. Stable charges, structures and unlabelled values are HSE06's. A level at or just beyond an edge is of a localised state, and may lie inside the real gap, above all where HSE06's is too narrow. Another functional's values are for the same charges, from its own valence band, and may lie outside its own gap. They're left out where no such state was obtained in it, or its lowest isn't counted. A state isn't counted if a carrier has over 30% of its weight spread on the far half of the atoms, so shallow, hydrogen-like levels are missing, and such a donor or acceptor shows as charged across the gap. Nor is one in which the host breaks down at an extreme charge, by joining its anions with more holes than the parts bring or by further atoms leaving their sites, though most that have a milder charge's shape do count, as do most pairs with v_O at +2. Such states weren't searched in full. A state's energy is its cell's less the perfect cell's, with its electrons exchanged at the valence band's top and no reservoir for its atoms. Its nearest atoms are in Å from its middle. An atom's moment is the spin in its share of the cell, which can be a neighbour's dangling bond's. A small v is a vacancy.", "notes_with_values_in_HSE06_unless_they_name_another_method": ["Some of these results are doubtful; see the notes after them."], "band_gap_eV": {"HSE06": 8.11, "PBE0": 8.86, "r2SCAN": 7.14}, "binding_energies": {"at_fixed_charge": [{"reaction": "F_O(+1) + Hf_Al(+1) → F_O–Hf_Al(+2)", "binding_eV": {"HSE06": -0.57, "PBE0": -0.57, "r2SCAN": -0.56, "r2SCAN_in_the_large_cell": -0.54}}, {"reaction": "F_O(+1) + Hf_Al(0) → F_O–Hf_Al(+1)", "binding_eV": {"HSE06": 0.22, "PBE0": 0.22, "r2SCAN": 0.22, "r2SCAN_in_the_large_cell": 0.22}}, {"reaction": "F_O(+1) + Hf_Al(-1) → F_O–Hf_Al(0)", "binding_eV": {"HSE06": 1.32, "PBE0": 1.32, "r2SCAN": 1.32, "r2SCAN_in_the_large_cell": 1.33}}, {"reaction": "F_O(-1) + Hf_Al(0) → F_O–Hf_Al(-1)", "binding_eV": {"HSE06": 2.29, "PBE0": 2.29, "r2SCAN": 2.37, "r2SCAN_in_the_large_cell": 2.37}}, {"reaction": "F_O(-1) + Hf_Al(-1) → F_O–Hf_Al(-2)", "binding_eV": {"HSE06": 2.51, "PBE0": 2.51, "r2SCAN": 2.6, "r2SCAN_in_the_large_cell": 2.58}}, {"reaction": "F_O(-1) + Hf_Al(-2) → F_O–Hf_Al(-3)", "binding_eV": {"HSE06": 2.7, "PBE0": 2.71, "r2SCAN": 2.75, "r2SCAN_in_the_large_cell": 2.75}}, {"reaction": "F_O(-1) + Hf_Al(-2) + e⁻ → F_O–Hf_Al(-4)", "binding_eV": {"HSE06": 2.85}}], "by_fermi_level_in_HSE06": [{"fermi_level": "the valence band's top", "reaction": "F_O(+1) + Hf_Al(+1) → F_O–Hf_Al(+2)", "binding_eV": {"HSE06": -0.57}}, {"fermi_level": "mid-gap", "reaction": "F_O(+1) + Hf_Al(+1) → F_O–Hf_Al(+2)", "binding_eV": {"HSE06": -0.57}}, {"fermi_level": "the conduction band's bottom", "reaction": "F_O(-1) + Hf_Al(-2) + e⁻ → F_O–Hf_Al(-4)", "binding_eV": {"HSE06": 2.85}}], "between_neutral_defects_in_HSE06": {"binding_eV": {"HSE06": 1.93}, "with_their_carriers_in_the_crystal": []}, "further_apart_in_r2SCAN": {"charge": 2, "about": "Some pairings beyond nearest neighbours, on the nearest pair's kinds of site, each relaxed once at its spin, with no search. A negative energy means that it's bound more strongly.", "pairings": [{"sites_apart_Å": 3.22, "energy_above_the_nearest_pair_eV": {"r2SCAN": -0.18}}, {"sites_apart_Å": 3.43, "energy_above_the_nearest_pair_eV": {"r2SCAN": -0.19}}, {"sites_apart_Å": 3.56, "energy_above_the_nearest_pair_eV": {"r2SCAN": -0.2}}, {"sites_apart_Å": 3.86, "energy_above_the_nearest_pair_eV": {"r2SCAN": -0.19}}, {"sites_apart_Å": 4.16, "energy_above_the_nearest_pair_eV": {"r2SCAN": -0.25}}, {"sites_apart_Å": 4.33, "energy_above_the_nearest_pair_eV": {"r2SCAN": -0.26}}]}}, "stable_charges_in_HSE06": [2, 1, 0, -1, -2, -3, -4], "charge_transition_levels": [{"transition": "(+2/+1)", "above_valence_band_eV": {"HSE06": 5.98, "PBE0": 6.37, "r2SCAN": 5.17, "r2SCAN_in_the_large_cell": 5.18}, "below_conduction_band_in_HSE06_eV": 2.13}, {"transition": "(+1/0)", "above_valence_band_eV": {"HSE06": 6.34, "PBE0": 6.72, "r2SCAN": 5.63, "r2SCAN_in_the_large_cell": 5.61}, "below_conduction_band_in_HSE06_eV": 1.77}, {"transition": "(0/-1)", "above_valence_band_eV": {"HSE06": 6.64, "PBE0": 7.02, "r2SCAN": 5.79, "r2SCAN_in_the_large_cell": 5.82}, "below_conduction_band_in_HSE06_eV": 1.46}, {"transition": "(-1/-2)", "above_valence_band_eV": {"HSE06": 7.21, "PBE0": 7.59, "r2SCAN": 6.49, "r2SCAN_in_the_large_cell": 6.5}, "below_conduction_band_in_HSE06_eV": 0.9}, {"transition": "(-2/-3)", "above_valence_band_eV": {"HSE06": 7.78, "PBE0": 8.17, "r2SCAN": 7.04, "r2SCAN_in_the_large_cell": 6.99}, "below_conduction_band_in_HSE06_eV": 0.32}, {"transition": "(-3/-4)", "above_valence_band_eV": {"HSE06": 7.95, "PBE0": 8.32, "r2SCAN": 7.25, "r2SCAN_in_the_large_cell": 7.25}, "below_conduction_band_in_HSE06_eV": 0.15}], "parts_alone": {"F_O": {"stable_charges_in_HSE06": [1, -1], "charge_transition_levels": [{"transition": "(+1/-1)", "above_valence_band_eV": {"HSE06": 7.52, "PBE0": 7.9, "r2SCAN": 6.78, "r2SCAN_in_the_large_cell": 6.79}, "below_conduction_band_in_HSE06_eV": 0.59}], "levels_of_metastable_charges_between": [{"transition": "(+1/0)", "above_valence_band_eV": {"HSE06": 8.04, "PBE0": 8.44, "r2SCAN": 7.26, "r2SCAN_in_the_large_cell": 7.25}, "below_conduction_band_in_HSE06_eV": 0.06}, {"transition": "(0/-1)", "above_valence_band_eV": {"HSE06": 7.0, "PBE0": 7.37, "r2SCAN": 6.31, "r2SCAN_in_the_large_cell": 6.32}, "below_conduction_band_in_HSE06_eV": 1.11}]}, "Hf_Al": {"stable_charges_in_HSE06": [1, 0, -1, -2], "charge_transition_levels": [{"transition": "(+1/0)", "above_valence_band_eV": {"HSE06": 6.77, "PBE0": 7.17, "r2SCAN": 5.95, "r2SCAN_in_the_large_cell": 5.94}, "below_conduction_band_in_HSE06_eV": 1.33}, {"transition": "(0/-1)", "above_valence_band_eV": {"HSE06": 7.43, "PBE0": 7.82, "r2SCAN": 6.73, "r2SCAN_in_the_large_cell": 6.71}, "below_conduction_band_in_HSE06_eV": 0.67}, {"transition": "(-1/-2)", "above_valence_band_eV": {"HSE06": 7.98, "PBE0": 8.37, "r2SCAN": 7.19, "r2SCAN_in_the_large_cell": 7.16}, "below_conduction_band_in_HSE06_eV": 0.13}]}}, "states": [{"method": "HSE06", "charge": 2, "stable_for_fermi_levels_eV": [0.0, 5.98], "net_spin_μB": 0, "structure": "One F lies on a 4-fold site of O, with 3 Al at 1.97 to 2.25 Å and 1 Hf at 2.26 Å. One Hf lies on a 6-fold site of Al, with 5 O at 1.91 to 2.11 Å and 1 F at 2.26 Å. Those two atoms are 2.26 Å apart.", "energy_eV": {"HSE06": -15430.522}, "of_which_Kumagai_Oba_correction_eV": 1.119, "nearest_atoms": ["F -0.41 -0.74 0.75", "Hf 0.41 0.74 -0.75", "O 1.37 2.24 -1.47", "Al -2.15 -0.73 1.69", "O -1.44 0.74 -1.42", "O 1.16 -0.96 -1.43", "Al 0.41 -2.28 -0.17", "O 1.81 0.69 0.80", "O -0.41 1.89 0.81", "Al 0.40 0.76 2.23"], "next_state_found": {"method": "HSE06", "higher_by_eV": {"HSE06": 0.14}, "net_spin_μB": 0, "structure": "One Al lies between the sites, with 6 O at 1.78 to 2.07 Å. One F lies on a 4-fold site of O, with 3 Al at 1.86 to 2.10 Å. One Hf lies on a 6-fold site of Al, with 6 O at 1.91 to 2.24 Å. A 6-fold site of Al is empty, 1.55 Å from the Al, 2.14 Å from the F and 2.62 Å from the Hf."}}, {"method": "HSE06", "charge": 1, "stable_for_fermi_levels_eV": [5.98, 6.34], "net_spin_μB": 1, "structure": "One F lies 0.42 Å from a 4-fold site of O, with 2 Al at 1.76 to 1.95 Å and 1 Hf at 2.10 Å. One Hf lies on a 6-fold site of Al, with 5 O at 1.99 to 2.12 Å and 1 F at 2.10 Å. Those two atoms are 2.10 Å apart. Its largest moments, in μB, are 0.52 on Hf, 0.13 on Al and 0.10 on F.", "energy_eV": {"HSE06": -15424.541}, "of_which_Kumagai_Oba_correction_eV": 0.387, "nearest_atoms": ["F -0.35 -0.81 0.57", "Hf 0.35 0.81 -0.57", "Al 0.59 -2.13 1.25", "Al -1.97 -0.63 1.66", "O -0.37 2.45 0.28", "O 2.23 0.65 0.30", "O 1.24 -0.49 -1.97", "O 1.15 2.14 -2.01", "O -1.09 0.82 -2.12", "O -0.99 -1.98 2.48", "Al -2.01 -0.54 -1.23", "O 1.23 -0.73 2.46", "O -2.61 -1.79 0.25"], "next_state_found": {"method": "HSE06", "higher_by_eV": {"HSE06": 0.09}, "net_spin_μB": 1, "structure": "One F lies 0.32 Å from a 4-fold site of O, with 3 Al at 1.89 to 2.37 Å and 1 Hf at 2.30 Å. One Hf lies on a 6-fold site of Al, with 5 O at 1.99 to 2.17 Å and 1 F at 2.30 Å. Those two atoms are 2.30 Å apart. Its largest moments, in μB, are 0.59 on Hf."}}, {"method": "HSE06", "charge": 0, "stable_for_fermi_levels_eV": [6.34, 6.64], "net_spin_μB": 0, "structure": "One F lies 0.66 Å from a 4-fold site of O, with 2 Al at 1.83 to 1.86 Å, 1 Hf at 2.17 Å and 1 O at 2.31 Å. One Hf lies on a 6-fold site of Al, with 5 O at 2.04 to 2.13 Å, 1 F at 2.17 Å and 1 Al at 2.62 Å. Those two atoms are 2.17 Å apart.", "energy_eV": {"HSE06": -15418.206}, "of_which_Kumagai_Oba_correction_eV": 0, "nearest_atoms": ["F -0.56 -0.85 0.36", "Hf 0.56 0.85 -0.36", "Al 0.59 -2.12 -0.29", "Al -1.94 -0.53 1.58", "O -0.32 2.45 0.56", "O 2.36 0.91 0.60", "O 1.29 -0.78 -1.50", "O -1.23 0.97 -1.50", "O 1.56 2.35 -1.49", "O -0.93 -2.00 -1.61", "O -2.62 -2.03 0.69", "O -0.39 -3.33 0.64"], "next_state_found": {"method": "HSE06", "higher_by_eV": {"HSE06": 0.09}, "net_spin_μB": 0, "structure": "One F lies between the sites, with 1 Al at 1.70 Å and 1 Hf at 2.03 Å. One Hf lies on a 6-fold site of Al, with 5 O at 2.02 to 2.26 Å and 1 F at 2.03 Å. A 4-fold site of O is empty, 1.14 Å from the F and 1.61 Å from the Hf. Those two atoms are 2.03 Å apart."}}, {"method": "HSE06", "charge": -1, "stable_for_fermi_levels_eV": [6.64, 7.21], "net_spin_μB": 1, "structure": "One F lies between the sites, with 2 Al at 1.76 to 2.21 Å, 1 Hf at 2.11 Å and 4 O at 2.20 to 2.27 Å. One Hf lies 0.35 Å from a 6-fold site of Al, with 5 O at 2.05 to 2.38 Å and 1 F at 2.11 Å. A 4-fold site of O is empty, 1.45 Å from the F and 1.51 Å from the Hf. Those two atoms are 2.11 Å apart. Its largest moments, in μB, are 0.49 on Hf and 0.12 on Al.", "energy_eV": {"HSE06": -15411.565}, "of_which_Kumagai_Oba_correction_eV": -0.066, "nearest_atoms": ["F 0.24 1.02 0.31", "Hf 0.25 -1.08 0.18", "Al 0.47 1.48 -1.37", "Al -1.84 0.03 -1.74", "O -0.39 -2.90 -0.53", "Al -2.08 0.07 0.85", "O 2.23 -1.14 -0.54", "O -1.12 -1.28 1.80", "O 1.31 -0.12 1.85", "Al 0.42 1.42 2.47", "O -1.34 1.57 1.78", "O 2.27 1.37 -0.59", "O -0.34 3.04 -0.55", "O 1.14 -2.64 1.73", "O 1.37 2.82 1.68", "O -2.70 1.35 -0.45"], "next_state_found": {"method": "HSE06", "higher_by_eV": {"HSE06": 0.24}, "net_spin_μB": 1, "structure": "One Hf lies 0.30 Å from a 6-fold site of Al, with 5 O at 2.08 to 2.23 Å, 1 F at 2.11 Å and 2 Al at 2.59 to 2.67 Å. One F lies between the sites, with 1 Al at 1.71 Å, 1 Hf at 2.11 Å and 1 O at 2.24 Å. A 4-fold site of O is empty, 1.67 Å from the Hf and 1.23 Å from the F. Those two atoms are 2.11 Å apart. Its largest moments, in μB, are 0.40 on Hf and 0.22 on Al."}}, {"method": "HSE06", "charge": -2, "stable_for_fermi_levels_eV": [7.21, 7.78], "net_spin_μB": 0, "structure": "One F lies between the sites, with 2 Al at 1.82 to 1.93 Å, 5 O at 2.16 to 2.36 Å and 1 Hf at 2.18 Å. One Hf lies 0.42 Å from a 6-fold site of Al, with 5 O at 2.08 to 2.46 Å, 1 F at 2.18 Å and 1 Al at 2.60 Å. A 4-fold site of O is empty, 1.67 Å from the F and 1.44 Å from the Hf. Those two atoms are 2.18 Å apart.", "energy_eV": {"HSE06": -15404.356}, "of_which_Kumagai_Oba_correction_eV": 0.198, "nearest_atoms": ["F 0.29 1.08 0.44", "Hf 0.20 -1.07 0.11", "Al -1.81 0.00 -1.76", "Al 0.43 1.29 -1.36", "Al 0.40 1.34 2.35", "Al -2.06 0.00 0.81", "O -0.39 -2.94 -0.59", "O 1.33 -0.22 1.81", "O 2.24 -1.20 -0.62", "O -1.13 -1.37 1.80", "O -1.40 1.52 1.75", "O -0.36 2.96 -0.61", "O 2.26 1.30 -0.65", "O 1.38 2.80 1.64", "O 1.14 -2.71 1.69"], "next_state_found": {"method": "HSE06", "higher_by_eV": {"HSE06": 0.12}, "net_spin_μB": 0, "structure": "One Al lies between the sites, with 3 O at 1.79 to 1.84 Å. One F lies between the sites, with 1 Al at 1.71 Å and 1 Hf at 2.08 Å. One Hf lies 0.32 Å from a 6-fold site of Al, with 5 O at 2.06 to 2.33 Å, 1 F at 2.08 Å and 1 Al at 2.65 Å. A 4-fold site of O is empty, 2.47 Å from the Al, 1.27 Å from the F and 1.55 Å from the Hf. A 6-fold site of Al is empty, 1.03 Å from the Al, 4.25 Å from the F and 3.71 Å from the Hf. The two empty sites are 3.43 Å apart."}}, {"method": "HSE06", "charge": -3, "stable_for_fermi_levels_eV": [7.78, 7.95], "net_spin_μB": 1, "structure": "One F lies between the sites, with 2 Al at 1.84 to 1.91 Å, 6 O at 2.16 to 2.35 Å and 1 Hf at 2.25 Å. One Hf lies 0.41 Å from a 6-fold site of Al, with 5 O at 2.07 to 2.32 Å, 1 F at 2.25 Å and 3 Al at 2.58 to 2.67 Å. A 4-fold site of O is empty, 2.95 Å from the F and 1.59 Å from the Hf. Those two atoms are 2.25 Å apart. Of the host's other atoms, these have drawn apart: O–Al from 1.97 to 2.63 Å. Its largest moments, in μB, are 0.43 on Hf and 0.14 on Al.", "energy_eV": {"HSE06": -15396.571}, "of_which_Kumagai_Oba_correction_eV": 0.777, "nearest_atoms": ["F -0.53 1.54 -0.36", "Hf -0.32 -0.70 -0.35", "Al 1.56 -1.83 1.17", "Al -0.59 1.83 1.46", "Al -0.60 1.88 -2.24", "Al 1.90 0.62 -0.07", "O 0.37 0.41 -1.96", "Al -0.65 -0.92 2.19", "O 0.17 -2.45 -1.51", "O -1.66 0.31 1.05", "O 1.22 2.15 0.83", "O -2.40 1.84 -1.56", "O -1.47 -2.27 0.76", "O -2.35 -0.67 -1.46", "O 0.17 3.46 -1.49", "O -1.56 3.33 0.76"], "next_state_found": {"method": "HSE06", "higher_by_eV": {"HSE06": 0.08}, "net_spin_μB": 1, "structure": "One F lies between the sites, with 2 Al at 1.87 Å, 6 O at 2.15 to 2.39 Å and 1 Hf at 2.30 Å. One Hf lies 0.44 Å from a 6-fold site of Al, with 5 O at 2.13 to 2.39 Å, 1 F at 2.30 Å and 2 Al at 2.54 to 2.72 Å. A 4-fold site of O is empty, 2.92 Å from the F and 1.45 Å from the Hf. Those two atoms are 2.30 Å apart. Of the host's other atoms, these have drawn apart: O–Al from 1.97 to 2.58 Å. Its largest moments, in μB, are 0.45 on Hf and 0.11 on Al."}}, {"method": "HSE06", "charge": -4, "stable_for_fermi_levels_eV": [7.95, 8.11], "net_spin_μB": 0, "structure": "One F lies between the sites, with 2 Al at 1.82 to 1.88 Å, 6 O at 2.17 to 2.34 Å and 1 Hf at 2.27 Å. One Hf lies 0.41 Å from a 6-fold site of Al, with 5 O at 2.07 to 2.34 Å, 1 F at 2.27 Å and 3 Al at 2.54 to 2.57 Å. A 4-fold site of O is empty, 2.97 Å from the F and 1.59 Å from the Hf. Those two atoms are 2.27 Å apart. Of the host's other atoms, these have drawn together: Al–Al from 3.22 to 2.65 Å. Of the host's other atoms, these have drawn apart: O–Al from 1.97 to 2.81 Å.", "energy_eV": {"HSE06": -15388.619}, "of_which_Kumagai_Oba_correction_eV": 1.685, "nearest_atoms": ["F -0.53 1.55 -0.37", "Hf -0.32 -0.71 -0.35", "Al 1.54 -1.84 0.96", "Al -0.58 1.77 1.43", "Al -0.60 1.87 -2.23", "Al 1.84 0.62 0.04", "Al -0.58 -0.90 2.19", "O 0.35 0.38 -1.97", "O 0.12 -2.49 -1.56", "O -1.71 0.34 1.05", "O 1.21 2.19 0.85", "O -1.48 -2.28 0.73", "O -2.41 1.83 -1.55", "O 0.17 3.47 -1.48", "O -2.37 -0.69 -1.47", "O -1.55 3.32 0.77"], "next_state_found": {"method": "HSE06", "higher_by_eV": {"HSE06": 0.34}, "net_spin_μB": 0, "structure": "One F lies between the sites, with 2 Al at 1.86 Å, 6 O at 2.15 to 2.40 Å and 1 Hf at 2.29 Å. One Hf lies 0.43 Å from a 6-fold site of Al, with 5 O at 2.16 to 2.39 Å, 1 F at 2.29 Å and 2 Al at 2.51 to 2.55 Å. A 4-fold site of O is empty, 2.92 Å from the F and 1.47 Å from the Hf. Those two atoms are 2.29 Å apart. Of the host's other atoms, these have drawn apart: Al–O from 1.97 to 2.56 Å and O–Al from 1.97 to 2.66 Å."}}], "search": {"charges_tried": [-6, -5, -4, -3, -2, -1, 0, 1, 2], "r2SCAN_relaxations_in_the_small_cell": 585, "r2SCAN_relaxations_in_the_main_cell": 62, "HSE06_relaxations": 31}, "host_crystal": {"lattice": "relaxed in r²SCAN", "primitive_cell_Å": ["-4.7587 0.0000 0.0000", "2.3794 -4.1212 0.0000", "-2.3794 1.3737 4.3315"], "atoms_Å": ["Al -4.7587 0.0000 1.9243", "Al 0.0000 -2.7474 2.4072", "Al -2.3794 -1.3737 0.2415", "Al -2.3794 -1.3737 4.0901", "O -3.3008 0.0000 3.2487", "O -1.4579 -2.7474 1.0829", "O -3.1083 -2.8586 3.2487", "O -1.6504 0.1112 1.0829", "O -0.7289 -1.2626 3.2487", "O -4.0298 -1.4849 1.0829"], "static_permittivity_in_r2SCAN_xx_yy_zz": [9.3, 9.3, 11.3], "supercells": {"small": {"atoms": 80, "nearest_image_Å": 9.5}, "main": {"atoms": 190, "nearest_image_Å": 12.7, "matrix": [[-2, -3, -1], [0, 2, -1], [3, 0, -1]], "k_point": [0.23, -0.23, -0.25]}, "large": {"atoms": 380, "nearest_image_Å": 16.1}}}, "notes_on_the_results": {"notes_with_values_in_HSE06_unless_they_name_another_method": ["F_O–Hf_Al(-3) has more electrons than such parts usually hold, near the conduction band, so some may be the host's own.", "F_O–Hf_Al(-4) has more electrons than such parts usually hold, near the conduction band, so some may be the host's own.", "Hf_Al(-2) has more electrons than such parts usually hold, near the conduction band, so some may be the host's own.", "Hf_Al(-3) has a state in which atoms of the host have left their sites to take the further electrons, which isn't counted. It would lie under the more positive charges for a Fermi level above 7.97 eV."]}, "run_times": ["search of many r²SCAN relaxations, four at a time, in the small cell, 13 runs (80 atoms): 544 to 2,217 s each on 16 vCPUs (AMD EPYC).", "r²SCAN relaxation, in the main cell, 69 runs: 32 to 310 s each on 8 vCPUs (AMD EPYC, Intel Xeon).", "HSE06 band edges, in the primitive cell (10 atoms): 9 s on 32 vCPUs (AMD EPYC).", "r²SCAN band edges, in the primitive cell, 2 runs (10 atoms): 8 to 29 s each on 32 vCPUs (AMD EPYC).", "HSE06 relaxation, in the main cell, 32 runs: 5 to 17 s each on one H100.", "r²SCAN relaxation, in the large cell: 32 s on 32 vCPUs (AMD EPYC).", "r²SCAN relaxation, in the large cell, 7 runs: 6 to 10 s each on one H100.", "PBE0 relaxation, in the main cell, 8 runs: 5 to 8 s each on one H100.", "PBE0 band edges, in the primitive cell (10 atoms): 10 s on 32 vCPUs (AMD EPYC)."]}